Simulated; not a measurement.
{"formula": "AgBiP2Se6", "space_group": "R-3", "property": "relaxed structure and ground state", "method": {"name": "PBE+D3", "program": "dft", "in_general": "The crystal is relaxed with density functional theory in a plane-wave PAW code, using PBE+D3, with spin. That is PBE, a GGA functional, with the D3(BJ) correction for dispersion forces. DFT starts from a learned potential's guess (PET-MAD or PET-OMat) where that lies near the starting structure, and from the starting structure too where the guess goes far. A few collinear magnetic orders are tried wherever a moment survives, and the relaxation keeps the starting symmetry unless such an order lowers it. All this is at 0 K, for perfectly ordered crystals, without zero-point energy, spin–orbit coupling or a Hubbard U.", "caveats": ["Spin–orbit coupling, which is left out, may narrow or close this gap. In our tests on 266 insulators with bismuth, pooled over methods from PBE and r²SCAN to hybrids and G₀W₀, it took 0.45 eV off the gap in the median, and up to 1.7."]}, "structure": {"cell": {"a": 6.637, "c": 38.954}, "sites": [["Ag", "6c", 0, 0, 0.0967], ["Bi", "6c", 0, 0, 0.4114], ["P", "6c", 0, 0, 0.2217], ["P", "6c", 0, 0, 0.2799], ["Se", "18f", 0.0091, 0.3844, 0.6284], ["Se", "18f", 0.0056, 0.6412, 0.8699]], "relaxed_in": "PBE+D3", "starting_structure": "a measured one from the Crystallography Open Database", "before_relaxation": {"space_group": "R-3", "cell": {"a": 6.652, "c": 39.615}, "sites": [["Ag", "6c", 0, 0, 0.0944], ["Bi", "6c", 0, 0, 0.412], ["P", "6c", 0, 0, 0.2221], ["P", "6c", 0, 0, 0.279], ["Se", "18f", 0.0012, 0.3761, 0.6278], ["Se", "18f", 0.0098, 0.6437, 0.8712]]}}, "values": {"volume_Å3_per_atom": 24.77, "density_g_per_cm3": 5.72, "formation_energy_eV_per_atom": -0.172, "band_gap_eV": 1.2, "least_direct_gap_eV": 1.27, "magnetic_order": "none"}, "measured": ["Measured at an unlisted temperature: a = 6.652 Å and c = 39.615 Å (Gave et al., Inorganic Chemistry, 2005; COD 4327327). The relaxed volume is 2.1% smaller. In the measured cell, the relaxed fractional coordinates put every atom within 0.10 Å of its measured place."], "notes_on_the_results": {"notes": ["Relaxed AgBiP₂Se₆: space group R-3, 20 atoms in the primitive cell, 24.77 Å³ per atom, 5.72 g/cm³", "Neighbours: Ag has 6 Se (3 at 2.73 and 3 at 3.05 Å) [AgSe₆ octahedron, uneven bonds, angles 70 to 99°]. Bi has 6 Se at 2.96 Å [BiSe₆ octahedron, angles 78 to 95°]. P1 has 3 Se at 2.21 Å and 1 P at 2.27 Å. P2 has 3 Se at 2.20 Å and 1 P at 2.27 Å. Se1 has 1 P at 2.20 Å, 1 Bi at 2.96 Å and 1 Ag at 3.05 Å. Se2 has 1 P at 2.21 Å, 1 Ag at 2.73 Å and 1 Bi at 2.96 Å. The shortest Ag–Bi distance is 3.90 Å.", "The strongest bonds, judged by their lengths, form layers, and the shortest contact between those is Se–Se at 3.57 Å.", "DFT ends in this structure both from the starting structure and from a learned potential's guess.", "Formation energy: −0.172 eV per atom, from fcc Ag (space group Fm-3m), rhombohedral Bi (space group R-3m), black P (space group Cmce; measured enthalpies usually start from red P or else from white P, which lies higher) and trigonal Se (space group P3_121).", "Magnetism: no moments survive from a start with parallel spins.", "Band gap (PBE+D3): 1.20 eV, indirect, from a point near k = (0.18, −0.02, 0.02) to Γ. At their nearest, the two edges' k-points lie 0.19 Å⁻¹ apart. The least direct gap is 1.27 eV, at Γ. Spin–orbit coupling, which is left out, may narrow or close this gap. In our tests on 266 insulators with bismuth, pooled over methods from PBE and r²SCAN to hybrids and G₀W₀, it took 0.45 eV off the gap in the median, and up to 1.7. Here k is in the reciprocal axes of the conventional cell."]}, "run_times": {"this_calculation": ["PBE+D3 single point, 2 runs (20 atoms, 25 k-points, spin-polarised): 13 s each on 4 vCPUs (AMD EPYC).", "PBE+D3 relaxation, 4 runs (20 atoms): from 9 s (25 k-points, 2 steps) to 26 s (25 k-points, 9 steps) on 4 vCPUs (AMD EPYC), summing to 61 s.", "PBE+D3 relaxation (20 atoms, 98 k-points, 2 steps): 8 s on 16 vCPUs (Intel Xeon).", "PBE+D3 single point with band energies, 4 runs (20 atoms, 25 k-points): from 11 s (bands at 15 k-points) to 15 s (bands at 25 k-points) on 4 vCPUs (AMD EPYC), summing to 50 s.", "s-dftd3, D3 dispersion energies at several volumes (20 atoms): 2 s on 4 vCPUs (AMD EPYC).", "Together these used 11 vCPU-minutes."]}}